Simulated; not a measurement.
{"formula": "OsSi", "space_group": "P2_13", "property": "the gap and the moments in a hybrid functional", "method": {"name": "a hybrid functional, starting from the crystal as relaxed in r²SCAN", "program": "dft", "settings": {"hybrid": "r2SCAN0"}, "run_in": "r²SCAN0", "as_run": ["The DFT code calculated the crystal as relaxed in r²SCAN, with no atom moved, in r²SCAN0, which has 25% exact exchange at every range, with the rest of exchange and correlation from r²SCAN."], "in_general": "Bands and any moments are made self-consistent in the hybrid from the ground state's magnetic order, with atoms held and without spin–orbit coupling. The less a crystal screens, the more exact exchange it needs. In our tests against 125 nonmagnetic solids' measured gaps, HSE06 was mostly nearer where PBE0 gave under 5 eV, which averaged 0.5 too wide. PBE0 was nearer above. Beyond 6.5 eV both fell short. The DFT code gives the levels and the moments, and our own scripts find the band edges among them."}, "notes": ["The DFT code calculated the crystal as relaxed in r²SCAN, with no atom moved, in r²SCAN0, which has 25% exact exchange at every range, with the rest of exchange and correlation from r²SCAN."], "structure": {"cell": {"a": 4.758}, "sites": [["Os", "4a", 0.1264, 0.1264, 0.1264], ["Si", "4a", 0.4145, 0.4145, 0.4145]], "relaxed_in": "r²SCAN", "starting_structure": "a measured one from the Crystallography Open Database"}, "values": {"band_gap_by_r²SCAN0_in_eV": 1.91}, "notes_on_the_results": {"notes": ["Band gap (r²SCAN0): 1.91 eV, indirect, from a point near k = (0.29, 0, 0) to a point near k = (0.4, 0.04, 0). At their nearest, the two edges' k-points lie 0.15 Å⁻¹ apart. The least direct gap is 1.96 eV, at a point near k = (0.35, 0, 0). r²SCAN's own gap is 0.61 eV, and its least direct gap is 0.67 eV. Here k is in the reciprocal axes of the conventional cell."]}, "run_times": {"this_calculation": ["r²SCAN0 single point (8 atoms, 128 k-points): 8 s on 16 vCPUs (AMD EPYC).", "r²SCAN0 single point with band energies (8 atoms, 128 k-points, bands at 3 k-points): 24 s on 16 vCPUs (AMD EPYC).", "Together these used 8.5 vCPU-minutes."]}}